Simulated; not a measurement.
{"formula": "K3CePa3Se8", "space_group": "R-3m", "property": "orbital make-up of the electronic states", "method": {"name": "r²SCAN+rVV10, with Löwdin's projections of the states", "program": "our DFT code", "known_error": "In our tests on 61 crystals, our DFT code and VASP agreed within 0.05 eV on a centre and 1 point on a share nine times in ten, but another choice of orbitals often changes a share by 10 to 60% of itself, and typically moves a centre by 0.1 eV, or by 0.3 for an early metal's d and 0.7 for a metal's p."}, "notes": ["Our DFT code projects the states on free atoms' orbitals, made orthogonal by Löwdin's method, and our own script averages over energy, so counts and shares are approximate.", "A shell's centre is the mean energy of the middle 80% of its filled states, over all its element's atoms, and its marks are the means around their 10% and 90% points. Its count includes its share of the bonds, so a formally empty shell has one too.", "Energies are from the Fermi level, and states are counted down to −12 eV, or −17 for K 3p, Ce 5d, Pa 6d and Se 4p. A shell may have gaps between its marks, so its centre is a mean and needn't be a level. Weight in a distant band can pull a mark far out, and the centre too.", "In reality the 5f states of Pa are much changed by spin–orbit coupling and by correlation, which are left out, so their figures are only a rough guide.", "Densities of states are of both spins, and are converged to about 5%, except beside narrow peaks and in dips. Those at the Fermi level are averaged over about 0.1 eV, so beside a steep edge they take in its tail.", "The empty d shell of K isn't projected on, though those of Ca, Sr and Ba are. So the other atoms' figures take in part of that weight, and can read up to about a fifth higher than they would beside one of those three.", "The rest of the states lies in shells that aren't named, such as most elements' outer s, or in no orbital, as between the atoms. Most metals' empty p shells aren't projected on, so their neighbours' counts and shares take in part of that weight.", "The d shells of Ce and Pa are wide enough to take in part of the neighbours' states, so their weight in the filled states and at the Fermi level can be too high.", "These states are calculated without spin–orbit coupling, which would split Ce 4f and Se 4p.", "The remaining notes are on the crystal's structure and ground state.", "Few compounds of Pa have been made, so a missing competing phase is likelier than usual.", "r²SCAN leaves the 4f electron of trivalent Ce at the Fermi level, which can make an insulator a metal. A partly filled 4f shell has several states in r²SCAN, and a calculation can end in one that is up to 0.1 eV per atom above the lowest.", "A partly filled 5f shell has several states in r²SCAN, and a calculation can end in one that is up to 0.1 eV per atom above the lowest, with another gap and another ranking of the magnetic orders.", "r²SCAN puts the filled 5f levels of protactinium too high and the empty ones too low, which can close a gap, and then makes its magnetic order unreliable.", "r²SCAN+rVV10 can give a metal moments that are too large, or that the real one lacks, and can choose the wrong order."], "caution": "The crystal's structure or ground state is in some doubt; see the notes after the results.", "values": {"filled_shells": {"K 3p": {"electrons_per_atom": 6.0, "centre_eV": -15.16, "lower_mark_eV": -15.3, "upper_mark_eV": -15.0}, "Ce 5d": {"electrons_per_atom": 1.8, "centre_eV": null, "lower_mark_eV": null, "upper_mark_eV": -2.3}, "Ce 4f": {"electrons_per_atom": 1.2, "centre_eV": -0.78, "lower_mark_eV": -2.8, "upper_mark_eV": -0.4}, "Pa 6d": {"electrons_per_atom": 2.4, "centre_eV": null, "lower_mark_eV": null, "upper_mark_eV": -1.5}, "Pa 5f": {"electrons_per_atom": 1.9, "centre_eV": -0.97, "lower_mark_eV": -3.4, "upper_mark_eV": -0.1}, "Se 4p": {"electrons_per_atom": 4.6, "centre_eV": -3.6, "lower_mark_eV": -4.7, "upper_mark_eV": -2.8}}, "states_at_the_fermi_level_per_eV_per_atom": 0.47, "mean_states_per_eV_per_atom_in_ranges_from_the_fermi_level": {"−1.5 to 0 eV": 0.27, "−0.3 to 0 eV": 0.94, "0 to 0.3 eV": 0.31, "0 to 1.5 eV": 1.59}, "shares_at_the_fermi_level_percent": {"Pa 5f": 43, "Pa 6d": 34, "Se 4p": 7, "Ce 4f": 6, "Ce 5d": 4, "the rest": 6}, "states_at_the_fermi_level_per_eV_per_atom_of_its_element": {"Ce 5d": 0.3, "Ce 4f": 0.39, "Pa 6d": 0.8, "Pa 5f": 1.01, "Se 4p": 0.061}}, "structure": {"cell": {"a": 8.426, "c": 23.007}, "sites": [["K", "9d", 0.5, 0, 0.5], ["Ce", "3a", 0, 0, 0], ["Pa", "9e", 0.5, 0, 0], ["Se", "6c", 0, 0, 0.2618], ["Se", "18h", 0.1628, 0.8372, 0.596]], "relaxed_in": "r²SCAN+rVV10", "starting_structure": "a calculated one from the Alexandria database"}, "ground_state": {"method": "r²SCAN+rVV10", "program": "our DFT code", "energy_above_hull_meV_per_atom": 63, "magnetic_order": "ferromagnetic"}, "notes_on_the_results": {"notes": ["Part of Ce 5d lies far down, among the s bands, which pull its lower mark down to −11.8 eV, and can pull its centre too, which comes out at −4.35 eV, so neither is given as a value.", "Part of Pa 6d lies far down, among the s bands, which pull its lower mark down to −13.0 eV, and can pull its centre too, which comes out at −4.79 eV, so neither is given as a value.", "Within 1.5 eV of the Fermi level the density of states, per eV and atom and averaged over about 0.1 eV, is highest (3.61) at +1.45 eV. Unaveraged, it is under 0.002, as in a gap or a very light band, from about −2.43 to −0.63 eV.", "The remaining notes are on the crystal's structure and ground state.", "The ground state's moments on protactinium are the spins alone, without the orbital moments that spin–orbit coupling brings. The real moments on protactinium, and their order, may be quite different, or they may vanish.", "Spin–orbit coupling takes the ground state's density of states at the Fermi level from 0.47 to 0.61 per eV per atom."]}, "run_times": {"this_property": ["Our DFT code, r²SCAN+rVV10 single point with density of states, 2 runs (15 atoms, 10×10×10 k-mesh for the density of states, spin-polarised): 3.0 min (5×5×5 k-mesh) and 3.1 min (8×8×8 k-mesh) on 16 vCPUs."]}}